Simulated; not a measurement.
{"formula": "CdCr2O4", "space_group": "Fd-3m", "property": "relaxed structure and ground state", "method": {"name": "r²SCAN0", "program": "dft", "in_general": "The crystal is relaxed with density functional theory in a plane-wave PAW code, using r²SCAN0, a hybrid of r²SCAN with a quarter of exact exchange, with spin. DFT starts from a learned potential's guess (PET-MAD or PET-OMat) where that lies near the starting structure, and from the starting structure too where the guess goes far. A few collinear magnetic orders are tried wherever a moment survives, and the relaxation keeps the starting symmetry unless such an order lowers it. All this is at 0 K, for perfectly ordered crystals, without zero-point energy, spin–orbit coupling, a Hubbard U or long-range dispersion forces. Here r²SCAN relaxes each crystal first and searches its magnetic orders. r²SCAN0 then relaxes it again on a coarser k-mesh, and its energy is corrected to the usual mesh by the change that r²SCAN shows between the two. In HSE06, where we tested it, that leaves an error of about 2 meV per atom in an insulator, and up to 20 in a metal. Where both functionals give a crystal no moments and a gap of over 0.15 eV, and r²SCAN shows that the coarser mesh displaces its structure, that is corrected in the same way."}, "values": {"volume_Å3_per_atom": 11.23, "density_g_per_cm3": 5.93, "formation_energy_eV_per_atom": -2.271, "band_gap_eV": 5.23, "least_direct_gap_eV": 5.56, "magnetic_order": "ferromagnetic", "net_spin_moment_μB_per_formula_unit": 6.0, "largest_atomic_spin_moment_μB": 2.51}, "structure": {"origin_choice": 2, "cell": {"a": 8.567}, "sites": [["Cd", "8a", 0.125, 0.125, 0.125], ["Cr", "16d", 0.5, 0.5, 0.5], ["O", "32e", 0.2685, 0.2685, 0.2685]], "relaxed_in": "r²SCAN0", "starting_structure": "a measured one from the Crystallography Open Database", "before_relaxation": {"space_group": "Fd-3m", "origin_choice": 2, "cell": {"a": 8.596}, "sites": [["Cd", "8a", 0.125, 0.125, 0.125], ["Cr", "16d", 0.5, 0.5, 0.5], ["O", "32e", 0.2646, 0.2646, 0.2646]]}}, "measured": ["Measured at an unlisted temperature: a = 8.596 Å (Raccah et al., Journal of Applied Physics, 1966; COD 9012052). The relaxed volume is 1.0% smaller. In the measured cell, the relaxed fractional coordinates put every atom within 0.06 Å of its measured place."], "notes_on_the_results": {"notes": ["Relaxed CdCr₂O₄: space group Fd-3m, 14 atoms in the primitive cell, 11.23 Å³ per atom, 5.93 g/cm³", "Neighbours: Cd has 4 O at 2.13 Å [CdO₄ tetrahedron]. Cr has 6 O at 2.00 Å [CrO₆ octahedron, angles 81 to 99°]. O has 3 Cr at 2.00 Å and 1 Cd at 2.13 Å. The shortest Cr–Cr distance is 3.03 Å, Cd–Cr 3.55 Å and Cd–Cd 3.71 Å.", "Formation energy: −2.271 eV per atom, from hcp Cd (space group P6_3/mmc), antiferromagnetic bcc Cr (space group Im-3m) and O₂ molecules.", "Magnetism: undecided, since r²SCAN0 can't rank its best parallel and opposed orders. The results here are for the one that is ferromagnetic, with a net moment of 6.00 μB per formula unit (μ₀M = 0.890 T). The moments within atomic spheres, whose radii are about 0.4 of each atom's shortest bond and so grow with it, are Cr 2.51 μB. r²SCAN searched the magnetic orders from six collinear starts, and its best with opposed spins was then relaxed in r²SCAN0 too. In r²SCAN0 that lies 0.7 meV per Cr above parallel spins, which is too little to rank them. r²SCAN favours opposed spins, so an order that wasn't run in r²SCAN0 may lie lower than either. So that difference isn't given as the energy between orders. In r²SCAN itself, the best order with opposed spins lies 1.6 meV per Cr below parallel spins.", "r²SCAN had relaxed the crystal to 11.40 Å³ per atom.", "Band gap (r²SCAN0): 5.23 eV, indirect, from a point near k = (1, 0.14, 0.14) to Γ. Both edges belong to the majority spin. The least direct gap within one spin is 5.56 eV, at X. On this structure r²SCAN's gap is 2.11 eV, and its least direct gap within one spin is 2.19 eV. Here k is in the reciprocal axes of the conventional cell."]}, "run_times": {"this_calculation": ["r²SCAN single point, 12 runs: from 7 s (14 atoms, 4×4×4 k-mesh, light settings) to 58 s (28 atoms, 32 k-points, spin-polarised, light settings) on 4 vCPUs (Intel Xeon), summing to 6.1 min.", "r²SCAN single point, 2 runs (28 atoms, 108 k-points, spin-polarised): 24 to 63 s each on 16 vCPUs.", "r²SCAN relaxation (14 atoms, 4×4×4 k-mesh, spin-polarised, 5 steps): 55 s on 4 vCPUs (Intel Xeon).", "r²SCAN relaxation, 2 runs (spin-polarised): 21 s (14 atoms, 4×4×4 k-mesh, 4 steps) and 47 s (28 atoms, 36 k-points, 5 steps) on 16 vCPUs (AMD EPYC).", "r²SCAN0 single point, 2 runs (28 atoms, 32 k-points, spin-polarised): 3.6 to 3.9 min each on 32 vCPUs (Intel Xeon).", "r²SCAN0 single point, 2 runs (14 atoms, 4×4×4 k-mesh, spin-polarised): 38 to 41 s each on 16 vCPUs (AMD EPYC).", "PBEsol+U single point, 2 runs (spin-polarised): 6 s (14 atoms, 16 k-points) and 20 s (28 atoms, 8 k-points) on 4 vCPUs (Intel Xeon).", "r²SCAN0 relaxation (14 atoms, 4×4×4 k-mesh, spin-polarised, 4 steps): 3.3 min on 16 vCPUs (AMD EPYC).", "r²SCAN0 relaxation (28 atoms, 32 k-points, spin-polarised, 4 steps): 14 min on 32 vCPUs (Intel Xeon).", "r²SCAN single point with band energies, 3 runs (14 atoms, 6×6×6 k-mesh, spin-polarised): from 27 s (bands at 6 k-points) to 36 s (bands at 32 k-points) on 4 vCPUs (Intel Xeon), summing to 94 s.", "r²SCAN0 single point with band energies (14 atoms, 4×4×4 k-mesh, bands at 2 k-points, spin-polarised): 39 s on 16 vCPUs (AMD EPYC).", "Together these used 14 vCPU-hours."]}}